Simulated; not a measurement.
{"formula": "CuCo2S4", "space_group": "Fd-3m", "property": "optical response and colour of a metal", "method": {"name": "r²SCAN", "program": "dft", "known_error": "In our tests on 21 metals, its reflectance near 633 nm missed the measured one by 4 percentage points in the median, but by 19 to 28 in copper, TiN and AuAl₂, and in an earlier test by 38 in VN."}, "notes": ["The spectrum is that of independent particles, without local fields or spin–orbit coupling. The free electrons' damping isn't calculated, but taken as 0.1 eV. The transitions between bands are smeared by 0.1 eV, and their lifetimes, which would smooth peaks and dips, are left out.", "A reflectance is a flat surface's at normal incidence, and the colour is that of its mirror reflection in daylight. They and ε are means over polarisations. The film is free-standing and has that mean ε, and the sunlight is AM1.5G. The sphere is far smaller than the wavelength, and a value for a range is a mean over photon energy.", "The lowest plasmon is taken as the first energy at which ε₁ rises through zero with an ε₂ under 2, or under 5 if that zero is sharp. The strongest peak of energy loss can lie far higher."], "values": {"unscreened_plasma_energy_of_free_electrons_eV": 2.53, "lowest_plasmon_eV": 4.94, "interband_onset_eV": null, "width_of_clear_window_above_plasmon_eV": 0.0, "reflectance_percent": {"450 nm": 42, "550 nm": 47, "633 nm": 45, "650 nm": 44}, "permittivity_at_633_nm": {"ε1": 11, "ε2": 16}, "interband_ε2": {"0.5 eV": 40, "0.75 eV": 12, "1 eV": 3.0, "1.25 eV": 7.7, "1.5 eV": 11, "2 eV": 16, "3 eV": 9.5, "5 eV": 2.6}, "colour_CIELAB": {"L*": 74, "a*": -4, "b*": 5, "C*": 7}, "sunlight_absorbed_by_an_opaque_piece_percent": 57, "daylight_through_a_10_nm_film_percent": 26, "absorption_of_a_small_sphere_in_water_um2_per_um3": {"400 to 700 nm": 15, "700 to 1350 nm": 4.7}, "mean_interband_ε2_from_800_to_2500_nm": 11}, "structure": {"origin_choice": 2, "cell": {"a": 9.427}, "sites": [["Cu", "8a", 0.125, 0.125, 0.125], ["Co", "16d", 0.5, 0.5, 0.5], ["S", "32e", 0.2621, 0.2621, 0.2621]], "relaxed_in": "r²SCAN", "starting_structure": "a measured one from the Crystallography Open Database"}, "ground_state": {"method": "r²SCAN", "program": "dft", "energy_above_hull_meV_per_atom": 0, "magnetic_order": "none"}, "notes_on_the_results": {"notes": ["The mean ε₁ first rises through zero at 0.93 eV, but with an ε₂ of 5.1 that is too damped to count as a plasmon. The lowest zero that is sharp, or has little loss, is the plasmon at 4.94 eV.", "Up to 8 eV, the mean ε₂ of the transitions between bands has 5 peaks, of which the lowest in energy and the most prominent are 45 at 0.4 eV, 18 at 2.2 eV, 11 at 3.6 eV and 6.5 at 5.8 eV. It is already over 1 at 0.3 eV, the lowest energy that is looked at, so no onset is given. It is over 1 at the plasmon, so no clear window, in which it would stay under 1, opens there.", "Between 0.5 and 5 eV, a small sphere of it in water absorbs with its most prominent peak at 4.80 eV, where its cross-section for each volume is 94 μm² per μm³ and ε is −1.0 + 3.8i. The sphere's plasmon needs ε₁ near −3.5 and a small ε₂."]}, "run_times": {"this_property": ["r²SCAN single point with independent-particle optics (14 atoms, 7×7×7 k-mesh, 84 empty bands): 6.8 min on 4 vCPUs (AMD EPYC)."]}}